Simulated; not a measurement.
{"material": "amorphous Ti₂₃Ta₂₂Te₅₅ oxide", "nominal_atomic_percent": {"O": 67.85, "Ta": 7.07, "Te": 17.68, "Ti": 7.4}, "how_its_cells_were_made": "The learned potential PET-MAD-S 1.6 cooled 6 melts of about 100 atoms (starting temperature 3200 to 4200 K) at 69 to 93 K/ps, with its pressure corrected to DFT's, to 45% of their starting temperature, and then to 300 K in a few ps. VASP, in r²SCAN+rVV10 without spin, then relaxed each glass's atoms and volume at 0 K. Springs kept the hot anions from pairing. So fast a quench leaves more disorder than a real glass has, and the composition may really crystallise or unmix.", "cell": "Number 1 of 6. One cell's values scatter about the glass's.", "atoms_in_the_cell": {"O": 70, "Ta": 8, "Te": 18, "Ti": 7}, "structure": {"method": "A learned potential's quench, last relaxed in r²SCAN+rVV10 by our DFT code.", "cubic_cell_side_angstrom": 11.445, "positions_angstrom": {"O": [[8.11, 0.01, 4.73], [10.56, 0.75, 10.11], [7.49, 9.86, 0.16], [2.85, 4.89, 11.29], [3.48, 7.09, 9.81], [10.28, 0.5, 6.7], [1.27, 5.06, 5.29], [0.89, 9.28, 2.53], [10.19, 3.62, 1.04], [0.81, 7.77, 9.52], [4.73, 9.7, 9.72], [3.56, 9.85, 5.34], [2.01, 7.56, 0.63], [4.4, 2.11, 11.24], [1.68, 7.81, 5.11], [6.24, 10.07, 6.02], [8.79, 9.57, 6.82], [8.72, 6.24, 0.07], [8.53, 6.63, 7.17], [6.92, 1.08, 11.09], [0.68, 10.28, 5.32], [1.57, 1.92, 0.13], [6.58, 2.76, 1.64], [8.96, 2.97, 3.64], [10.98, 3.12, 10.28], [6.55, 11.38, 2.35], [7.7, 5.21, 2.36], [9.4, 9.83, 1.72], [4.53, 8.61, 1.08], [6.7, 7.6, 1.75], [5.95, 6.67, 4.3], [3.56, 6.21, 4.02], [1.77, 5.16, 8.94], [11.34, 11.25, 0.89], [2.01, 0.98, 5.96], [5.2, 10.95, 0.3], [8.4, 10.84, 9.62], [2.47, 11.14, 3.34], [4.43, 8.41, 7.38], [9.89, 6.32, 4.78], [4.19, 1.49, 2.34], [8.54, 1.97, 8.5], [9.97, 5.27, 9.01], [10.37, 8.96, 4.0], [5.72, 3.9, 4.02], [6.9, 4.66, 6.26], [1.95, 4.7, 2.4], [0.87, 1.12, 8.33], [5.65, 9.27, 3.29], [11.36, 2.67, 4.93], [6.78, 9.09, 8.56], [0.07, 5.74, 11.25], [6.32, 7.25, 10.52], [5.7, 6.33, 8.02], [2.8, 2.83, 4.43], [3.47, 3.96, 6.95], [10.5, 9.35, 10.68], [2.33, 10.21, 7.74], [0.0, 1.96, 2.42], [2.84, 2.55, 9.08], [5.1, 0.56, 4.66], [3.09, 8.42, 2.97], [4.56, 6.01, 1.69], [8.17, 3.67, 10.54], [7.84, 8.49, 4.63], [9.24, 1.06, 0.76], [6.04, 3.57, 8.74], [6.09, 0.68, 8.81], [11.17, 7.38, 7.15], [11.22, 9.92, 8.12]], "Ta": [[5.05, 7.88, 9.26], [9.87, 4.83, 10.8], [6.46, 10.71, 9.97], [0.82, 11.12, 7.01], [1.67, 6.41, 10.51], [9.37, 10.73, 11.31], [7.16, 2.32, 9.67], [10.94, 1.85, 0.49]], "Te": [[10.75, 3.49, 3.27], [2.91, 1.26, 10.48], [5.17, 5.21, 5.25], [3.49, 4.34, 8.76], [10.86, 10.54, 2.73], [4.13, 10.24, 7.07], [9.13, 7.65, 3.58], [8.46, 0.03, 6.6], [10.66, 2.05, 8.67], [7.17, 5.16, 8.07], [7.18, 8.5, 6.63], [2.62, 9.21, 1.27], [6.88, 6.08, 0.6], [10.24, 5.87, 6.71], [1.63, 6.3, 3.93], [1.62, 2.97, 5.9], [10.56, 8.41, 8.96], [3.53, 4.36, 1.51]], "Ti": [[6.35, 10.83, 4.18], [7.32, 3.64, 3.0], [4.84, 7.44, 2.92], [5.62, 1.23, 1.2], [6.09, 9.68, 1.42], [3.43, 1.06, 3.93], [2.02, 9.46, 4.4]]}}, "density": {"method": "The volume that VASP's r²SCAN+rVV10 gave after the learned potential's quench.", "known_error": "It was 4% from the measured density (root mean square) in 45 oxide glasses and dense films.", "g_per_cm3": 5.76}, "thermal_conductivity": {"method": "Calculated by the harmonic theory of Allen and Feldman, in r²SCAN+rVV10 without spin, by our plane-wave PAW DFT code. That relaxed the cell's atoms again at its volume, to 0.003 eV/Å, and found its force constants by perturbation theory, at 500 eV and Γ. They were interpolated to 4×4×4 wavevectors, with the long-ranged forces of the Born charges. A mode's diffusivity sums its couplings to the others by the heat flux, and we gave that sum's delta function a Gaussian's standard deviation of 1 meV, which is four spacings of the lower half of the modes. The modes have Bose–Einstein statistics, and the structure is frozen at every temperature. Anharmonicity, the long free paths of sound waves, any electrons' heat and a film's interfaces are left out.", "known_error": "It usually reads low, and it failed its check on films. For about 55 bulk oxide glasses at room temperature, it gave a median 0.8 of the measured value, and 0.65 to 1.1 for eight in ten. About a quarter of those were measured as diffusivities, which we multiplied by our own heat capacities. For 19 oxide and nitride films the median was 0.8 too, but that range was 0.5 to 1.6, and it predicted the changes between one laboratory's films no better than assuming none. In–Zn and In–Ga–Zn oxides read 0.45 to 0.75, and no oxide of Hf or Zr could be checked. Other temperatures are nearly unchecked, and the cold values can be much lower still, as Si₃N₄'s was at 100 K.", "at_300_k_w_per_m_k": 0.598, "along_x_y_and_z_at_300_k_w_per_m_k": [0.607, 0.561, 0.625], "by_temperature_w_per_m_k": {"100 K": 0.323, "150 K": 0.428, "200 K": 0.504, "250 K": 0.558, "300 K": 0.598, "400 K": 0.648, "500 K": 0.677, "600 K": 0.695}}, "dielectric_response": {"method": "Perturbation theory in r²SCAN+rVV10 by our DFT code, on a shifted 2×2×2 mesh, with the ions' part from the harmonic modes at Γ. One soft mode can dominate that part in a cell.", "known_error": "These weren't themselves checked against measurements. In 356 oxide cells both constants were a median 2% above those of a method in VASP, whose static constant erred by about 25% against measured oxides. That one was 1.6 to 1.8 times too high for five of nine films with much La or Zr, and only 0.4 to 0.6 of the four highest measured constants, those of Nb₂O₅, SrTa₂O₆, LaLuO₃ and a bismuth borate.", "electronic_dielectric_constant": 4.65, "static_dielectric_constant": 23.4, "mean_born_charges_e": {"O": -2.38, "Ta": 6.43, "Te": 4.45, "Ti": 5.03}}, "run_times": ["r²SCAN+rVV10 relaxation, perturbation theory with a field and Allen–Feldman sums in our DFT code (103 atoms): 826 s on 16 vCPUs (AMD EPYC)."]}